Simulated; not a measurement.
{"formula": "Mg4Rh3Pd", "space_group": "I4/mmm", "property": "orbital make-up of the electronic states", "method": {"name": "r²SCAN, with Löwdin's projections of the states", "program": "our DFT code", "known_error": "In our tests on 61 crystals, our DFT code and VASP agreed within 0.05 eV on a centre and 1 point on a share nine times in ten, but another choice of orbitals often changes a share by 10 to 60% of itself, and typically moves a centre by 0.1 eV, or by 0.3 for an early metal's d and 0.7 for a metal's p."}, "notes": ["Our DFT code projects the states on free atoms' orbitals, made orthogonal by Löwdin's method, and our own script averages over energy, so counts and shares are approximate.", "A shell's centre is the mean energy of the middle 80% of its filled states, over all its element's atoms, and its marks are the means around their 10% and 90% points. Its count includes its share of the bonds, so a formally empty shell has one too.", "Energies are from the Fermi level, and states are counted down to −12 eV. A shell may have gaps between its marks, so its centre is a mean and needn't be a level. Weight in a distant band can pull a mark far out, and the centre too.", "Densities of states are of both spins, and are converged to about 5%, except beside narrow peaks and in dips. Those at the Fermi level are averaged over about 0.1 eV, so beside a steep edge they take in its tail.", "The rest of the states lies in shells that aren't named, such as most elements' outer s, or in no orbital, as between the atoms. Most metals' empty p shells aren't projected on, so their neighbours' counts and shares take in part of that weight."], "structure": {"cell": {"a": 4.389, "c": 12.394}, "sites": [["Mg", "8g", 0, 0.5, 0.1268], ["Rh", "2a", 0, 0, 0], ["Rh", "4e", 0, 0, 0.2494], ["Pd", "2b", 0, 0, 0.5]], "relaxed_in": "r²SCAN", "starting_structure": "a calculated one from the Alexandria database"}, "values": {"filled_shells": {"Rh 4d": {"electrons_per_atom": 8.9, "centre_eV": -1.73, "lower_mark_eV": -3.4, "upper_mark_eV": -0.6}, "Pd 4d": {"electrons_per_atom": 9.6, "centre_eV": -3.0, "lower_mark_eV": -4.1, "upper_mark_eV": -1.5}}, "states_at_the_fermi_level_per_eV_per_atom": 0.43, "mean_states_per_eV_per_atom_in_ranges_from_the_fermi_level": {"−1.5 to 0 eV": 1.26, "−0.3 to 0 eV": 0.47, "0 to 0.3 eV": 0.37, "0 to 1.5 eV": 0.24}, "shares_at_the_fermi_level_percent": {"Rh 4d": 58, "Pd 4d": 6, "the rest": 37}, "states_at_the_fermi_level_per_eV_per_atom_of_its_element": {"Rh 4d": 0.67, "Pd 4d": 0.2}}, "ground_state": {"method": "r²SCAN", "program": "our DFT code", "energy_above_hull_meV_per_atom": 0, "magnetic_order": "none"}, "notes_on_the_results": {"notes": ["Within 1.5 eV of the Fermi level the density of states, per eV and atom and averaged over about 0.1 eV, is highest (2.10) at −1.00 eV. It stays above half of that from −2.93 to −0.53 eV, which reaches beyond those 1.5 eV. Within 1.5 eV of the Fermi level it is lowest (0.15) at +0.85 eV."]}, "run_times": {"this_property": ["Our DFT code, r²SCAN single point with density of states (8 atoms, 9×9×9 k-mesh, 16×16×16 k-mesh for the density of states): 15 s on 16 vCPUs (AMD EPYC)."]}}